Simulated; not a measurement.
{"formula": "Tl2MnSnSe4", "space_group": "I-42m", "property": "effective masses", "method": {"name": "r²SCAN+rVV10 without spin–orbit coupling or phonons, as the bare bands' conductivity masses, averaged over each edge's carriers at 300 K", "program": "The DFT code and BoltzTraP2 26.3.1", "known_error": "We have no test on magnets, whose masses depend strongly on the functional."}, "notes": ["A carrier's mass is the harmonic mean over directions.", "The distance to the next band is the least at one k-point, among the states within 0.1 eV of the edge.", "Spin–orbit coupling on its heavy atoms can change the masses markedly.", "The moments are held in their order, which a real crystal may have lost at 300 K. Another order, even of nearly the same energy, can halve or double a heavy mass.", "The remaining notes are on the crystal's structure and ground state.", "Without a U, the gap in r²SCAN+rVV10 of a compound with moments on an open d shell can be several times too narrow.", "With spin–orbit coupling a gap in r²SCAN+rVV10 is usually too narrow, so it needn't be nearer the real one than the gap without.", "r²SCAN+rVV10 can choose the wrong magnetic order, or give one to a crystal that really has none."], "caution": "The crystal's structure or ground state is in some doubt; see the notes after the results.", "values": {"electron_mass_mₑ": 0.43, "electron_masses_by_direction_mₑ": {"in the ab plane": 0.41, "along c": 0.48}, "electron_density_of_states_mass_mₑ": 0.42, "effective_density_of_conduction_states_at_300_K_per_cm3": 6.8e+18, "distance_to_the_next_conduction_band_of_its_spin_eV": 0.83, "hole_mass_mₑ": 0.61, "hole_masses_by_direction_mₑ": {"in the ab plane": 0.44, "along c": 2.5}, "hole_density_of_states_mass_mₑ": 0.77, "effective_density_of_valence_states_at_300_K_per_cm3": 1.7e+19, "distance_to_the_next_valence_band_of_its_spin_eV": 0.3}, "structure": {"cell": {"a": 8.057, "c": 6.711}, "sites": [["Tl", "4c", 0, 0.5, 0], ["Mn", "2a", 0, 0, 0], ["Sn", "2b", 0, 0, 0.5], ["Se", "8i", 0.1702, 0.1702, 0.253]], "relaxed_in": "r²SCAN+rVV10", "starting_structure": "a calculated one, made by putting other elements into a structure from the Materials Project or the Crystallography Open Database and relaxing it with the learned potential PET-OMat"}, "ground_state": {"method": "r²SCAN+rVV10", "program": "dft", "energy_above_hull_meV_per_atom": 0, "magnetic_order": "antiferromagnetic"}, "notes_on_the_results": {"notes": ["The magnetic cell is twice as large as the crystal's primitive cell. That folds the bands, so the next band can be the same one, brought from another wavevector.", "The remaining notes are on the crystal's structure and ground state.", "In its magnetic order, a distortion shifts atoms by up to 0.01 Å, which is averaged out in the structure that is given."]}, "run_times": {"this_property": ["r²SCAN+rVV10 single point with band energies, 6 runs (16 atoms, 108 k-points, spin-polarised): from 42 s (bands at 45 k-points) to 2.6 min (bands at 263 k-points) on 16 vCPUs (AMD EPYC), summing to 9.0 min.", "BoltzTraP2, band interpolation and Boltzmann transport (16 atoms, 6 bands, 456 irreducible k-points): 14 s on 4 vCPUs (Intel Xeon).", "Together these used 2.4 vCPU-hours."]}}